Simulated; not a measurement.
{"formula": "Cs4Y3NpTe8", "space_group": "R-3m", "property": "magnetic ordering temperature, exchange couplings and magnons", "method": {"name": "r²SCAN linear response, with a classical Monte Carlo", "program": "The DFT code and UppASD 6.0.2", "known_error": "Our tests had too few crystals with such spins to give its error."}, "notes": ["These values belong to the calculated collinear order, which may well not be the real one, and another order would have others.", "The spins are turned slightly, with all the electrons free to relax, and the energy is mapped on E = −Σ J e·e over pairs of unit vectors, so a positive J favours parallel spins.", "The response is on a k-mesh of 48 points, with 172 empty bands and a smearing of 0.05 eV.", "The Curie–Weiss temperature is much rougher than an ordering temperature, and can have the wrong sign where couplings compete.", "With the same couplings, quantum spins S would have mean-field and Curie–Weiss temperatures (S + 1)/S times as large as these classical ones.", "The remaining notes are on the crystal's structure and ground state.", "A partly filled 5f shell has several states in r²SCAN, and a calculation can end in one that is up to 0.1 eV per atom above the lowest, with another gap and another ranking of the magnetic orders.", "The ground state's moments on neptunium are the spins alone, without the orbital moments that spin–orbit coupling brings. The real moments on neptunium, and their order, may be quite different, or they may vanish.", "The ground state's two gaps alone don't show whether spin–orbit coupling has inverted the bands.", "With moments on an open 5f shell, the gap in r²SCAN+rVV10 was typically one to two thirds of HSE06's in our tests, both without spin–orbit coupling, which may narrow them.", "With spin–orbit coupling a gap in r²SCAN+rVV10 is usually too narrow, unless the bands are inverted, so it needn't be nearer the real one than the gap without.", "r²SCAN+rVV10 can choose the wrong magnetic order, or give one to a crystal that really has none."], "caution": "Some of these results are doubtful; see the notes after them.", "structure": {"cell": {"a": 9.103, "c": 26.387}, "sites": [["Cs", "3a", 0, 0, 0], ["Cs", "9e", 0.5, 0, 0], ["Y", "9d", 0.5, 0, 0.5], ["Np", "3b", 0, 0, 0.5], ["Te", "6c", 0, 0, 0.2304], ["Te", "18h", 0.1643, 0.8357, 0.1025]], "relaxed_in": "r²SCAN+rVV10", "starting_structure": "a calculated one from the Alexandria database"}, "values": {"curie_temperature_K": null}, "ground_state": {"method": "r²SCAN+rVV10", "program": "dft", "energy_above_hull_meV_per_atom": 0, "magnetic_order": "ferromagnetic", "kind_of_order_is_decided_in_this_method": false}, "notes_on_the_results": {"notes": ["Because of the f moments of Np, none of the figures below is given as a value.", "In this calculation it is an insulator. Its spins are Np 4.00 μB, with what they induce around them. Spin–orbit coupling is left out, and the functional describes the f moments of Np badly, so what follows may be far from the truth.", "The chief couplings in meV, each with the first atom's number of such neighbours: Np–Np −0.12 (2 at 9.10 Å), +0.11 (4 at 9.10 Å).", "All of one atom's couplings add up to: Np +0.17 meV. The model fades them out between 7 and 14 Å, and each sum is of the faded ones, though the chief couplings are given whole. Pairs that the crystal's symmetry relates have different couplings in this order, which no Heisenberg model on a rigid lattice would give. One cause may be that the order strains the cell, so that the pairs' lengths differ from those listed by up to 0.10 Å. The couplings are therefore averaged, and then add up to: Np +0.16 meV.", "In the model this order is stable against every small turn, so no spiral, canting or other order lies lower. That is for the averaged couplings. With those that were calculated, a small turn lowers this order's energy markedly, so a canted state or another order may lie lower.", "In a classical Monte Carlo (UppASD) it orders at 0.40 K, against 0.61 K in mean field. The order's stiffness depends on distant couplings, which fade out of the model between 7 and 14 Å, so the Monte Carlo's figure is rough. The Curie–Weiss temperature is +0.61 K for these classical spins.", "Magnons, by UppASD's linear spin-wave theory without anisotropy: their band is 0.12 meV wide, and the stiffness D of ħω = Dq² is 0.70 meV Å², the geometric mean of three principal values that run from 0.14 to 1.6. That is an exchange stiffness A of 0.00 pJ/m. But the long waves depend too much on distant couplings for that to be given as a value.", "Since the couplings that were calculated leave this order far from stable, neither its ordering temperatures nor its magnons count as values.", "In our tests this response put near neighbours' couplings up to about 4 meV too far in favour of the order that it started from. With couplings as weak as these, that can decide whether the order is stable, and raise its temperature and its magnons' energies and speeds.", "The remaining notes are on the crystal's structure and ground state.", "The magnetic order is undecided, since the orders that were compared may have ended in different structures or states.", "Its orbitals stay ordered only under a strain of 1.5%, more than they cause, so that was kept, and its energy is a little above its minimum.", "A distortion to a lower symmetry strains the crystal by up to 1.1%, which is averaged out in the structure that is given."]}, "run_times": {"this_property": ["r²SCAN single point (16 atoms, 3×3×3 k-mesh, spin-polarised, light settings): 34 s on 16 vCPUs (Intel Xeon).", "r²SCAN single point with exchange couplings (16 atoms, 48 k-points, spin-polarised): 9.7 min on 32 vCPUs (Intel Xeon).", "UppASD, classical Heisenberg Monte Carlo temperature scan with the model's ground state and spin waves (1 spin and 9 couplings per cell, supercells of some thousands of spins): 22 s on 16 vCPUs (AMD EPYC).", "Together these used 5.4 vCPU-hours."]}}